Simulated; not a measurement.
{"material": "amorphous Ga₂Mg₂O₅ on 4H-SiC", "family": "amorphous insulators on GaN and silicon carbide", "design": {"channel": "4H-SiC", "host": "Ga", "guest": "Mg", "share": 0.5, "nitrogen": 0}, "what": "one cell of amorphous Ga₂Mg₂O₅", "formula": "Ga28Mg28O70", "method": "Quenched from the melt with the learned potential PET-MAD, which also gave the vibrations, and relaxed with its cell in r²SCAN (our DFT code). The gap with vibrations is from one snapshot, so its difference from the gap at rest is noisy. A gap is at Γ. It passes over one filled level for every 20 anions, and up to as many empty ones that are spread over fewer than ten atoms. The optical permittivity is from r²SCAN in VASP.", "check_against_measurements": {"summary": "Barriers for holes were compared with 18 photoemission values from three groups, mostly of simple oxides on GaN. A change of insulator within one group's values was 0.63 eV off, against 1.03 eV for predicting no change, but among the metal oxides alone it was hardly better than predicting no change. Barriers for electrons failed the same check (1.6 eV off, no better than no change), and oxynitrides, the interface's own dipole and the other properties are unchecked.", "properties": {"barrier for holes": {"bar": "missed, with an error in a change of 0.63 eV, where 0.5 was allowed and predicting no change gives 1.03", "least_change_taken_as_resolved": "0.65 eV"}}, "failed": {"barrier for electrons": "an error in a change of 1.63 eV, against a bar of 0.50 and 1.60 for predicting no change"}}, "known_limit": "Against 12 measured cases on GaN and SiC, ten of this method's conduction edges were within about 0.8 eV, as often high as low. MgO's was about 3 eV too low, and that of an oxide of Al and Ti 1.5 eV too high. So a change in the barrier for electrons between insulators was no better than predicting none.", "caveats": ["By our own rule, a cell is partly crystallised if its cations' strongest Bragg peak is over half a perfect crystal's. Glassy ones have 0.15 to 0.4 of it, and some lie between.", "The hybrid's gaps of these glasses can miss those of real films by about 2 eV either way. Silica's is 9.9 eV against a measured 8.9 (Afanas'ev and Stesmans, 2000), and MgO's barriers on GaN are 2.3 eV for holes and 0.1 for electrons, against a measured 1.2 and 2.8 (Supardan and colleagues, 2019)."], "quench_ps": 14.7, "partly_crystallised": false, "density_g_cm3": 4.033, "optical_permittivity_zz": 3.078, "gap_ev": {"r2scan": 3.021, "hse06": 4.111, "dielectric_dependent_pbe0": 5.579, "dielectric_dependent_pbe0_with_vibrations": 5.209}, "cations": {"Ga": {"anions_around": 4.143, "median_bond_angstrom": 1.861}, "Mg": {"anions_around": 4.75, "median_bond_angstrom": 2.044}}, "largest_force_left_ev_angstrom": 0.015, "structure_from_learned_potential": {"lattice_angstrom": [[11.558, 0.0, 0.0], [0.0, 11.558, 0.0], [0.0, 0.0, 11.558]], "sites_fractional": [["O", 0.2746, 0.029, 0.2812], ["Mg", 0.0955, 0.3005, 0.2943], ["O", 0.0667, 0.4079, 0.605], ["Ga", 0.1387, 0.2628, 0.5817], ["O", 0.1223, 0.6403, 0.469], ["O", 0.7168, 0.4752, 0.8363], ["O", 0.1308, 0.8282, 0.2439], ["O", 0.4279, 0.1081, 0.7576], ["Ga", 0.4472, 0.5347, 0.3076], ["Ga", 0.8627, 0.9003, 0.4889], ["O", 0.0736, 0.4628, 0.3325], ["O", 0.1367, 0.3282, 0.922], ["O", 0.964, 0.4367, 0.0954], ["O", 0.7615, 0.7116, 0.8338], ["Mg", 0.3876, 0.5148, 0.6597], ["O", 0.519, 0.8961, 0.5292], ["Ga", 0.6991, 0.3162, 0.9095], ["O", 0.1836, 0.2472, 0.1674], ["Ga", 0.3763, 0.1216, 0.6056], ["Ga", 0.6674, 0.4226, 0.6888], ["Ga", 0.8375, 0.5687, 0.8923], ["Mg", 0.8432, 0.1029, 0.0107], ["Mg", 0.7952, 0.7031, 0.3402], ["Mg", 0.8744, 0.8504, 0.959], ["Ga", 0.5819, 0.1421, 0.7812], ["Ga", 0.2817, 0.8718, 0.2985], ["O", 0.0295, 0.9032, 0.4922], ["Ga", 0.0247, 0.9168, 0.3273], ["Mg", 0.6083, 0.8544, 0.6631], ["Ga", 0.6131, 0.9404, 0.9708], ["O", 0.6878, 0.1073, 0.6673], ["O", 0.4821, 0.3901, 0.3546], ["O", 0.2748, 0.0091, 0.565], ["O", 0.9596, 0.466, 0.8427], ["Ga", 0.5978, 0.6081, 0.5096], ["O", 0.9438, 0.6397, 0.6958], ["O", 0.1967, 0.2619, 0.4279], ["O", 0.1865, 0.0572, 0.8143], ["O", 0.8234, 0.0496, 0.4704], ["Ga", 0.1373, 0.483, 0.4763], ["Mg", 0.6507, 0.4061, 0.3865], ["O", 0.1894, 0.6429, 0.8498], ["O", 0.1231, 0.6407, 0.1205], ["O", 0.6464, 0.6928, 0.6332], ["Ga", 0.0957, 0.0116, 0.9372], ["Ga", 0.5294, 0.1692, 0.3328], ["Mg", 0.5394, 0.7437, 0.1722], ["Mg", 0.9075, 0.4491, 0.2726], ["O", 0.014, 0.0905, 0.0449], ["Mg", 0.1979, 0.0847, 0.4209], ["O", 0.74, 0.398, 0.2294], ["O", 0.0515, 0.8562, 0.9484], ["O", 0.873, 0.8749, 0.3116], ["Mg", 0.3602, 0.3292, 0.4611], ["O", 0.4603, 0.1813, 0.4834], ["Mg", 0.0932, 0.6416, 0.2978], ["O", 0.4893, 0.5998, 0.886], ["O", 0.2959, 0.5829, 0.28], ["Mg", 0.2033, 0.4818, 0.8737], ["Mg", 0.0432, 0.7248, 0.8341], ["O", 0.935, 0.6732, 0.9663], ["Mg", 0.3022, 0.6485, 0.4651], ["Ga", 0.4146, 0.7348, 0.9377], ["Mg", 0.0374, 0.745, 0.5628], ["O", 0.0557, 0.1324, 0.5749], ["O", 0.7724, 0.1214, 0.1686], ["O", 0.5957, 0.3068, 0.7759], ["O", 0.2856, 0.2522, 0.6387], ["Ga", 0.7742, 0.0011, 0.7526], ["O", 0.235, 0.9813, 0.045], ["O", 0.6265, 0.9415, 0.8101], ["O", 0.2792, 0.8082, 0.4347], ["O", 0.3713, 0.2488, 0.962], ["O", 0.609, 0.0255, 0.3486], ["O", 0.5863, 0.3666, 0.0197], ["Mg", 0.1258, 0.9925, 0.6579], ["O", 0.7496, 0.9247, 0.0517], ["O", 0.9178, 0.6225, 0.2466], ["O", 0.7293, 0.5812, 0.0315], ["Ga", 0.248, 0.3073, 0.0444], ["Ga", 0.9816, 0.35, 0.9611], ["O", 0.3496, 0.6909, 0.6341], ["O", 0.6557, 0.8003, 0.2864], ["Ga", 0.6354, 0.6548, 0.9191], ["O", 0.3579, 0.8383, 0.8319], ["O", 0.2939, 0.4781, 0.5145], ["O", 0.922, 0.2813, 0.3328], ["O", 0.8477, 0.2685, 0.946], ["Mg", 0.3014, 0.2524, 0.8063], ["Ga", 0.7833, 0.2389, 0.2641], ["Ga", 0.5447, 0.8808, 0.3715], ["O", 0.1214, 0.8184, 0.6987], ["Mg", 0.3601, 0.8589, 0.563], ["Ga", 0.9724, 0.5961, 0.0992], ["Ga", 0.649, 0.4748, 0.1224], ["Ga", 0.8028, 0.7148, 0.6569], ["O", 0.6717, 0.2385, 0.3864], ["O", 0.7048, 0.5634, 0.4035], ["O", 0.4763, 0.0133, 0.0051], ["Mg", 0.4456, 0.429, 0.9255], ["Ga", 0.2549, 0.7436, 0.748], ["O", 0.8061, 0.4197, 0.6139], ["O", 0.8626, 0.7365, 0.5015], ["Ga", 0.9375, 0.4716, 0.6809], ["O", 0.8797, 0.9996, 0.8627], ["O", 0.4362, 0.865, 0.2449], ["Mg", 0.7432, 0.9605, 0.2291], ["Mg", 0.3883, 0.0193, 0.1524], ["O", 0.6495, 0.1524, 0.928], ["Ga", 0.2731, 0.5873, 0.1239], ["Mg", 0.1686, 0.8122, 0.0684], ["O", 0.4725, 0.6476, 0.4208], ["O", 0.3008, 0.4641, 0.0306], ["Mg", 0.3393, 0.0031, 0.893], ["Mg", 0.6719, 0.1038, 0.4978], ["O", 0.789, 0.8818, 0.6454], ["O", 0.0545, 0.0733, 0.319], ["Mg", 0.1408, 0.0833, 0.1642], ["Mg", 0.5178, 0.1918, 0.0377], ["Mg", 0.9516, 0.1449, 0.4388], ["O", 0.3286, 0.7278, 0.0685], ["O", 0.4678, 0.1671, 0.1938], ["O", 0.3378, 0.4246, 0.7926], ["O", 0.5307, 0.5712, 0.1745], ["O", 0.5617, 0.7807, 0.0008], ["O", 0.5495, 0.4763, 0.5969]]}, "structure_after_r2scan": {"lattice_angstrom": [[11.49, 0.106, 0.046], [0.106, 11.701, 0.112], [0.046, 0.112, 11.495]], "sites_fractional": [["O", 0.2729, 0.0291, 0.2819], ["Mg", 0.0945, 0.3044, 0.2939], ["O", 0.0708, 0.4074, 0.6075], ["Ga", 0.1377, 0.2615, 0.5823], ["O", 0.1227, 0.6391, 0.4686], ["O", 0.7195, 0.4709, 0.837], ["O", 0.1314, 0.8295, 0.2449], ["O", 0.4305, 0.1121, 0.7595], ["Ga", 0.4426, 0.5297, 0.3072], ["Ga", 0.861, 0.8984, 0.488], ["O", 0.0696, 0.4633, 0.3359], ["O", 0.138, 0.3306, 0.9223], ["O", 0.9635, 0.4407, 0.0958], ["O", 0.7541, 0.7012, 0.8244], ["Mg", 0.3915, 0.517, 0.6562], ["O", 0.5176, 0.8976, 0.5302], ["Ga", 0.7012, 0.3172, 0.9085], ["O", 0.1791, 0.2461, 0.165], ["Ga", 0.3767, 0.1182, 0.6069], ["Ga", 0.6717, 0.4265, 0.688], ["Ga", 0.8359, 0.5695, 0.8917], ["Mg", 0.8399, 0.1054, 0.0069], ["Mg", 0.7957, 0.7036, 0.3397], ["Mg", 0.8808, 0.8578, 0.9707], ["Ga", 0.5852, 0.1479, 0.7801], ["Ga", 0.2807, 0.8733, 0.2989], ["O", 0.028, 0.9022, 0.4937], ["Ga", 0.0247, 0.9186, 0.3283], ["Mg", 0.6069, 0.8503, 0.6648], ["Ga", 0.6115, 0.935, 0.9729], ["O", 0.687, 0.1018, 0.6667], ["O", 0.481, 0.3859, 0.3543], ["O", 0.2758, 0.0094, 0.5657], ["O", 0.962, 0.4706, 0.8445], ["Ga", 0.5999, 0.6077, 0.5021], ["O", 0.9477, 0.6412, 0.6938], ["O", 0.1971, 0.2628, 0.4272], ["O", 0.1853, 0.0497, 0.8116], ["O", 0.8214, 0.0472, 0.4691], ["Ga", 0.1395, 0.4831, 0.4764], ["Mg", 0.6497, 0.4035, 0.3871], ["O", 0.1896, 0.6428, 0.8534], ["O", 0.1199, 0.6435, 0.1204], ["O", 0.6454, 0.6938, 0.6221], ["Ga", 0.0968, 0.0091, 0.9379], ["Ga", 0.5295, 0.1718, 0.3306], ["Mg", 0.5383, 0.7403, 0.1802], ["Mg", 0.9023, 0.4529, 0.2771], ["O", 0.01, 0.0831, 0.0459], ["Mg", 0.1968, 0.0872, 0.4208], ["O", 0.7394, 0.3969, 0.2284], ["O", 0.0544, 0.8551, 0.9513], ["O", 0.8736, 0.8768, 0.31], ["Mg", 0.3604, 0.3269, 0.4654], ["O", 0.4631, 0.1783, 0.4846], ["Mg", 0.0902, 0.6401, 0.2975], ["O", 0.4876, 0.6016, 0.8904], ["O", 0.2905, 0.5782, 0.28], ["Mg", 0.2039, 0.4823, 0.8721], ["Mg", 0.0425, 0.727, 0.8361], ["O", 0.9288, 0.6778, 0.9645], ["Mg", 0.3013, 0.6495, 0.4643], ["Ga", 0.4135, 0.7356, 0.942], ["Mg", 0.0395, 0.7446, 0.5637], ["O", 0.0568, 0.1326, 0.5734], ["O", 0.77, 0.1244, 0.1667], ["O", 0.6003, 0.3079, 0.7712], ["O", 0.2872, 0.2515, 0.6368], ["Ga", 0.7717, 0.9931, 0.7529], ["O", 0.2361, 0.9817, 0.0456], ["O", 0.6272, 0.9329, 0.8124], ["O", 0.2789, 0.8087, 0.4365], ["O", 0.3757, 0.2535, 0.9619], ["O", 0.6081, 0.0263, 0.346], ["O", 0.5873, 0.366, 0.0201], ["Mg", 0.1242, 0.9904, 0.6582], ["O", 0.7471, 0.9249, 0.0561], ["O", 0.9159, 0.6237, 0.2454], ["O", 0.7285, 0.5793, 0.0307], ["Ga", 0.2491, 0.3082, 0.0439], ["Ga", 0.9824, 0.3535, 0.9631], ["O", 0.3499, 0.6898, 0.6341], ["O", 0.6545, 0.7992, 0.2916], ["Ga", 0.633, 0.656, 0.9213], ["O", 0.358, 0.8373, 0.8321], ["O", 0.2967, 0.4781, 0.514], ["O", 0.9211, 0.2816, 0.3328], ["O", 0.8511, 0.2707, 0.9479], ["Mg", 0.3179, 0.2609, 0.8019], ["Ga", 0.7847, 0.24, 0.2607], ["Ga", 0.5437, 0.8847, 0.3716], ["O", 0.122, 0.8176, 0.6989], ["Mg", 0.3586, 0.8582, 0.5642], ["Ga", 0.9702, 0.5983, 0.0971], ["Ga", 0.6476, 0.4731, 0.121], ["Ga", 0.8018, 0.7107, 0.6526], ["O", 0.6715, 0.2368, 0.3842], ["O", 0.7091, 0.5588, 0.3982], ["O", 0.4774, 0.0155, 0.0045], ["Mg", 0.4461, 0.4334, 0.9288], ["Ga", 0.2561, 0.7422, 0.7506], ["O", 0.8123, 0.4274, 0.6139], ["O", 0.8631, 0.7357, 0.4984], ["Ga", 0.9424, 0.4764, 0.6819], ["O", 0.878, 0.9976, 0.863], ["O", 0.4363, 0.8672, 0.2448], ["Mg", 0.7428, 0.9646, 0.2303], ["Mg", 0.3877, 0.0218, 0.1522], ["O", 0.654, 0.1542, 0.9264], ["Ga", 0.2699, 0.5869, 0.1226], ["Mg", 0.1696, 0.8127, 0.0718], ["O", 0.4709, 0.6431, 0.415], ["O", 0.2985, 0.4644, 0.0316], ["Mg", 0.3402, 0.0021, 0.8912], ["Mg", 0.6681, 0.1014, 0.4972], ["O", 0.7891, 0.8771, 0.6455], ["O", 0.0526, 0.0732, 0.3204], ["Mg", 0.1373, 0.0846, 0.1637], ["Mg", 0.5212, 0.191, 0.0372], ["Mg", 0.9482, 0.144, 0.4398], ["O", 0.3274, 0.7271, 0.0736], ["O", 0.4646, 0.1679, 0.1928], ["O", 0.3428, 0.4285, 0.7914], ["O", 0.5287, 0.5691, 0.1743], ["O", 0.5604, 0.7791, 0.0053], ["O", 0.5535, 0.4774, 0.5931]]}, "run_times": ["r²SCAN and HSE06 on the channel's crystal in our DFT code (8 atoms): 8 s on 16 vCPUs (Intel Xeon).", "melt, quench and vibrations of the glass with PET-MAD, 6 runs (126 atoms): 2,463 to 2,593 s each on 4 vCPUs (AMD EPYC).", "r²SCAN relaxation of the glass in our DFT code, 6 runs (126 atoms): 100 to 519 s each on 16 vCPUs (AMD EPYC).", "levels of the glass in our DFT code, once with HSE06 and twice with dielectric-dependent PBE0, 6 runs (126 atoms): 366 to 614 s each on 16 vCPUs (AMD EPYC, Intel Xeon).", "melt and quench of the insulator on the channel with PET-MAD, 10 runs (297 atoms): 862 to 1,915 s each on 16 vCPUs (AMD EPYC, Intel Xeon).", "r²SCAN relaxation of the stack in our DFT code, 10 runs (393 atoms): 190 to 373 s each on 16 vCPUs (AMD EPYC, Intel Xeon)."]}